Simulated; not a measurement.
{"formula": "Ca3SeS2", "space_group": "Immm", "property": "band gap under pressure", "method": {"name": "r²SCAN, from cells of slightly less and more volume with the shape and atoms relaxed, at 0 K", "program": "dft", "known_error": "In our tests of r²SCAN on nine mostly stiff crystals without moments, the gap's dE/d ln V was on average 1.0 eV from the measured one and its dE/dP 7 meV per GPa, though a soft crystal's error per GPa can be many times that."}, "notes": ["The remaining notes are on the crystal's structure and ground state.", "The gap in r²SCAN is typically 20 to 30% too narrow, by our tests."], "values": {"gap_slope_with_pressure_meV_per_GPa": -40.1, "gap_slope_with_log_volume_eV": 2.32, "least_direct_gap_slope_with_log_volume_eV": 1.23, "hydrostatic_bulk_modulus_GPa": 57.9}, "structure": {"cell": {"a": 4.08, "b": 5.783, "c": 12.256}, "sites": [["Ca", "2a", 0, 0, 0], ["Ca", "4i", 0, 0, 0.3273], ["Se", "2d", 0.5, 0, 0.5], ["S", "4j", 0.5, 0, 0.1661]], "relaxed_in": "r²SCAN", "starting_structure": "a calculated one from the Alexandria database"}, "ground_state": {"method": "r²SCAN", "program": "dft", "energy_above_hull_meV_per_atom": 9, "band_gap_eV": 2.63, "magnetic_order": "none"}, "notes_on_the_results": {"notes": ["With 2% less and more volume (steps of 0.02 in ln V), and the shape and atoms relaxed, the pressure changes by +1.21 and −1.11 GPa, which is a bulk modulus of 57.9 GPa. Each 1% of volume changes a by 0.33%, b by 0.34% and c by 0.33%.", "The r²SCAN gap changes by −47 meV when squeezed and by +45 meV when stretched, so dE/d ln V is 2.32 eV and dE/dP is −40.1 meV per GPa.", "The least direct gap changes by −25 meV when squeezed and by +25 meV when stretched, so its dE/d ln V is 1.23 eV and its dE/dP is −21.3 meV per GPa."]}, "run_times": {"this_property": ["r²SCAN relaxation in a fixed cell, 6 runs (6 atoms, 243 k-points): from 8 s (1 step) to 30 s (3 steps) on 4 vCPUs (AMD EPYC), summing to 75 s.", "r²SCAN single point with band energies, 3 runs (6 atoms, 64 k-points): from 9 s (bands at 59 k-points) to 16 s (bands at 31 k-points) on 4 vCPUs (AMD EPYC), summing to 40 s.", "Together these used 7.7 vCPU-minutes."]}}